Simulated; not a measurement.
{"formula": "TaNb2Se4", "space_group": "C2/m", "property": "band gap", "method": {"name": "HSE06, without phonons or spin–orbit coupling", "program": "dft", "known_error": "In our tests HSE06 left no gap in two magnets that are measured to have one of about 1 eV or more."}, "notes": ["The calculation keeps the crystal's symmetry, so it could miss a gap that needs orbitals or charges to order, or atoms to pair.", "Spin–orbit coupling, which is left out, can open a gap in a partly filled 4d or 5d shell.", "An atomic sphere holds only a third to three quarters of a 4d or 5d ion's spin.", "The remaining notes are on the crystal's structure and ground state.", "The magnetic orders were compared without spin–orbit coupling, which is strong on Ta, and can change which is lowest."], "caution": "The crystal's structure or ground state is in some doubt; see the notes after the results.", "values": {"band_gap_eV": 0.0, "sizes_of_the_largest_moments_within_atomic_spheres_μB": {"Ta": 0.72}}, "structure": {"cell": {"a": 14.095, "b": 3.442, "c": 6.396, "beta": 114.59}, "sites": [["Ta", "2a", 0, 0, 0], ["Nb", "4i", 0.2573, 0, 0.33], ["Se", "4i", 0.1017, 0, 0.4435], ["Se", "4i", 0.3635, 0, 0.0273]], "relaxed_in": "r²SCAN", "starting_structure": "a calculated one from the Alexandria database"}, "ground_state": {"method": "r²SCAN", "program": "dft", "energy_above_hull_meV_per_atom": 79, "band_gap_eV": 0.0, "band_gap_with_spin_orbit_eV": 0.0, "magnetic_order": "antiferromagnetic"}, "notes_on_the_results": {"notes": ["The remaining notes are on the crystal's structure and ground state.", "DFT often gives a metal weak moments that the real one lacks, so this one's may not be real."]}, "run_times": {"this_property": ["HSE06 single point with band energies (14 atoms, 4×4×4 k-mesh, bands at 8 k-points, spin-polarised): 63 s on 32 vCPUs (AMD EPYC).", "PBEsol+U single point (14 atoms, 8 k-points, spin-polarised): 11 s on 4 vCPUs (AMD EPYC).", "PBEsol+U search for the lowest filling of the orbitals (14 atoms, 8 k-points, spin-polarised, light settings): 6.4 min on 4 vCPUs (AMD EPYC).", "PBEsol+U single point (14 atoms, 8 k-points, spin-polarised): 1.9 min on 4 vCPUs (AMD EPYC).", "HSE06 single point (14 atoms, 4×4×4 k-mesh, spin-polarised): 37 s on 32 vCPUs (AMD EPYC).", "Together these used 87 vCPU-minutes."]}}